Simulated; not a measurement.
{"formula": "Sr2Pa2O5Se2", "space_group": "I4/mmm", "property": "band gap", "method": {"name": "HSE06, without phonons or spin–orbit coupling, but for the values that name the coupling", "program": "dft", "known_error": "In our three tests on gaps that end in an empty f level, HSE06 without spin–orbit coupling lay 0 to 1.1 eV above the measured optical gap."}, "notes": ["The change that spin–orbit coupling makes to the gap is from HSE06 made self-consistent with it.", "Coordinates of k are in the reciprocal axes of the conventional cell.", "The remaining notes are on the crystal's structure and ground state.", "Few compounds of Pa have been made, so a missing competing phase is likelier than usual."], "values": {"band_gap_eV": 3.07, "gap_type": "indirect", "valence_top_at": "zone-boundary point k = (0, 0, 1)", "conduction_bottom_at": "zone-boundary point k = (0.5, 0.5, 0)", "least_direct_gap_eV": 3.24, "least_direct_gap_at": "Γ", "band_gap_with_spin_orbit_eV": 2.78, "least_direct_gap_with_spin_orbit_eV": 2.98}, "structure": {"cell": {"a": 4.303, "c": 25.338}, "sites": [["Sr", "4e", 0, 0, 0.3255], ["Pa", "4e", 0, 0, 0.0834], ["O", "2a", 0, 0, 0], ["O", "8g", 0, 0.5, 0.097], ["Se", "4e", 0, 0, 0.1983]], "relaxed_in": "r²SCAN", "starting_structure": "a calculated one from the Alexandria database"}, "ground_state": {"method": "r²SCAN", "program": "dft", "energy_above_hull_meV_per_atom": 58, "band_gap_eV": 2.0, "band_gap_with_spin_orbit_eV": 1.73, "magnetic_order": "none"}, "run_times": {"this_property": ["HSE06 single point with band energies, 2 runs (11 atoms): 20 s (25 k-points, bands at 2 k-points) and 43 s (49 k-points, bands at 4 k-points) on 16 vCPUs (AMD EPYC).", "HSE06+SOC single point with band energies (11 atoms, 25 k-points, bands at 2 k-points): 90 s on 16 vCPUs (AMD EPYC).", "Together these used 41 vCPU-minutes."]}}